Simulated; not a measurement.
{"property": "XPS core-level shifts at a defect", "host": "diamond", "formula": "C", "space_group": "Fd-3m", "defect": "Ge on a site of C next to an interstitial H", "symbol": "Ge_C–H_i(+1)", "charge": 1, "series": ["Core-level shifts of Ge in diamond"], "method": "Every value is calculated by DFT, and not measured, in the plane-wave PAW program VASP 6.6.1. The cell has 216 sites, on a lattice from r²SCAN in our DFT code, with one mean-value k-point, a cutoff of 410 eV, a finer grid for the density than usual and the PAW files C, Ge_d_GW and H. The start is the lowest state of this charge in an earlier search of many sites, shapes and spins, in r²SCAN and HSE06. Its relaxation is in the meta-GGA r²SCAN, as a closed shell. That state's bonds, charges and core levels are used to choose at most three atoms, within 5.5 Å of the defect. On that structure, r²SCAN, the screened hybrid HSE06 and the GGA PBEsol give each one's binding energy as the difference of two total energies (ΔSCF), without and with a whole core hole. Its electron leaves the cell, the valence electrons relax, and the atoms and the other core electrons are held. The hole has no spin, and there is no spin–orbit coupling. Such an energy holds a constant of the PAW file, so only its shift is given, from a reference in the same supercell. Our own code aligns each cell with the perfect one by its far atoms' core levels, and takes out the potential of a charged defect's images, as Kumagai and Oba's point charges (Phys. Rev. B 89, 195205) in the crystal's calculated static permittivity. The warm-ups start from neutral atoms' density, which in a charged cell draws a harmless warning from VASP's mixer (BRMIX).", "definitions": "A positive shift is to a higher binding energy. It's that between two peaks of one sample, with one Fermi level, in the limit of few defects. A defect that moves the Fermi level also moves all the peaks together, which isn't counted. A charged defect's own potential is counted, with no screening by free carriers or by a nearby defect of the other sign. The initial-state part is from the Kohn–Sham core level in the ground state, and the screening part is the rest, which is negative where the electrons screen the hole better than at the reference. The final state is the one that an SCF with a closed shell reached, and there are no satellites, widths or intensities. Few atoms lie beside a dilute defect, so a shift doesn't show that its peak could be seen. A small v is a vacancy.", "lab_check": "This method missed its lab check, whose mark was a mean miss of 25%. On 36 shifts of a host's atom with one or two known bonds changed, r²SCAN's mean miss was 0.63 eV, or 56% of the measured shifts' mean size (59% in HSE06 and 52% in PBEsol). Of the 34 that were measured at 0.3 eV or more, it gave 33 the right sign and 1 almost no shift, but it gave the smaller shift of Si–H in silicon the wrong sign. All are lines of O, C, Si, Ge or As, so no metal's line was checked, and none was measured at a lone defect in a bulk crystal. They are of the same bond at a surface, at an interface or in a film, where its strain, screening and charge differ. Our shift was too large in 13 of the 14 where our defect was charged (mostly O–H), and too small in 15 of the 22 where it was neutral. On 6 shifts between two forms of a guest, mostly in heavily doped or implanted samples, r²SCAN's mean miss was 2.55 eV (89%), with every sign right. Most of that miss is from two shifts in SiO₂ between forms of opposite charge, which it made about 2.5 times too large.", "known_error": "In our tests in r²SCAN, a cell about twice as large moved 35 shifts at 16 charged defects by a mean 0.02 eV (1.5% of their mean size) and at most 0.08, and 12 shifts at 6 neutral ones by a mean 0.04 eV (6%) and at most 0.15, at a deep defect in silicon. A cutoff of 600 eV with harder PAW files for the light elements moved 20 shifts by a mean 0.01 eV (0.7%). Like atoms' core levels in the perfect cells differ by up to 0.04 eV, and mostly by under 0.01, so a shift of under 0.1 eV means little. Searching 61 defects again, with three times the random moves, found a lower state at 7 of their 183 stable charges (4%).", "notes": ["H has no core level.", "With one k-point, atoms that should be alike beside a deep defect in silicon can differ in their places and shifts, and the most shifted of them is the one given. This host has shown the same error."], "lines": [{"line": "Ge 2p", "atom": "Ge1", "which": "the defect's own Ge", "neighbours_in_r²SCAN": "4 C at 1.77 to 1.79 Å", "against": "the line of Ge_C(0) in the same crystal", "shift_eV": {"r²SCAN": 0.93, "HSE06": 0.95, "PBEsol": 0.92}, "agreement_between_methods": "The three methods agree on the sign. They span 0.03 eV, or 3% of their mean size.", "parts_in_r²SCAN_eV": {"initial_state": 0.93, "screening": 0.0}, "alignment_and_images_included_in_r²SCAN_eV": 0.64, "reference_sites_in_r²SCAN": [{"neighbours": "4 C at 1.77 Å"}]}, {"line": "C 1s", "atom": "C4", "which": "the C whose bonds the defect changes most, or one of several such, which is on or near a site of its own, 1.2 Å from the nearest part of the defect", "neighbours_in_r²SCAN": "1 H at 1.15 Å and 3 C at 1.46 to 1.53 Å", "against": "the line of C in the perfect crystal", "no_value": {"r²SCAN": "With the core hole, the far atoms feel about half of the usual charge or less, by a rough test of ours. So unless a filled defect level is only polarised, the valence band may have given the defect much of an electron, leaving a hole spread over the cell, whose energy this cell can't give."}}, {"line": "C 1s", "atom": "C6", "which": "of the C at and around the defect, the one with the largest negative initial-state shift, which is on or near a site of its own, 1.8 Å from the nearest part of the defect", "neighbours_in_r²SCAN": "3 C at 1.51 to 1.52 Å and 1 Ge at 1.77 Å", "against": "the line of C in the perfect crystal", "shift_eV": {"r²SCAN": -0.42, "HSE06": -0.46, "PBEsol": -0.36}, "agreement_between_methods": "The three methods agree on the sign. They span 0.10 eV, or 24% of their mean size.", "parts_in_r²SCAN_eV": {"initial_state": -0.36, "screening": -0.06}, "alignment_and_images_included_in_r²SCAN_eV": 0.66, "reference_sites_in_r²SCAN": [{"neighbours": "4 C at 1.54 Å"}]}], "structure_in_r²SCAN": {"shape": "One Ge lies on a 4-fold site of C, with 4 C at 1.77 to 1.79 Å. One H lies between the sites, with 2 C at 1.12 to 1.15 Å. Those two atoms are 2.40 Å apart. Of the host's other atoms, these have drawn apart: C–C from 1.54 to 2.15 Å.", "largest_force_eV_per_Å": 0.03, "triplet_above_the_closed_shell_at_this_structure_and_k_point_eV": 1.83, "nearest_and_most_shifted_atoms": {"columns": "atom, x, y and z (Å from the defect's middle), and initial-state shift (eV; C 1s and Ge 2p) from its own site in the perfect crystal, or for one of the defect's own atoms from its reference", "rows": ["Ge1 -0.311 -0.625 -0.976 +0.93", "H2 0.311 0.625 0.976 –", "C3 0.743 0.098 1.866 +2.02", "C4 -0.514 1.376 0.683 +2.19", "C5 0.701 0.400 -2.002 -0.32", "C6 -1.338 -1.643 -1.994 -0.36", "C7 0.713 -1.647 0.059 -0.10", "C8 -1.384 0.423 -0.004 +0.12", "C9 1.566 -0.703 0.870 +1.22", "C10 0.550 2.111 -0.132 +1.30", "C11 1.501 1.141 2.618 +1.11", "C12 -0.301 -0.656 2.618 +1.14", "C13 -1.232 2.101 1.723 +1.07", "C14 2.371 0.261 -0.075 +1.03", "C15 1.492 1.196 -0.996 +1.05", "C16 1.506 -0.607 -2.797 +0.66"]}, "references": {"Ge_C(0)": "One Ge lies on a 4-fold site of C, with 4 C at 1.77 Å."}, "primitive_cell_Å": ["0.0000 1.7799 -1.7799", "-1.7799 -1.7799 0.0000", "0.0000 1.7799 1.7799"], "supercell_matrix": [[-3, 0, 3], [-3, 0, -3], [-3, -6, -3]], "nearest_image_Å": 10.7}, "run_times": ["r²SCAN relaxation in VASP, with core levels and a triplet's single point, 2 runs (216 to 217 atoms): 306 to 587 s each on 16 vCPUs (AMD EPYC).", "r²SCAN relaxation of the perfect cell in VASP, with core levels (216 atoms): 132 s on 16 vCPUs (AMD EPYC).", "r²SCAN single point in VASP, and its Bader charges in critic2 (216 atoms): 308 s on 16 vCPUs (AMD EPYC).", "r²SCAN single points without a core hole and with each, in VASP, from a semilocal warm-up, 3 runs (216 to 217 atoms): 161 to 484 s each on 16 vCPUs (AMD EPYC).", "HSE06 single point without a core hole, in VASP, from a semilocal warm-up, 3 runs (216 to 217 atoms): 305 to 555 s each on 16 vCPUs (AMD EPYC, Intel Xeon).", "HSE06 single point with a core hole, in VASP, from a semilocal warm-up, 4 runs (216 to 217 atoms): 346 to 647 s each on 16 vCPUs (AMD EPYC, Intel Xeon).", "PBEsol single points without a core hole and with each, in VASP, from a semilocal warm-up, 3 runs (216 to 217 atoms): 110 to 257 s each on 16 vCPUs (AMD EPYC, Intel Xeon).", "PBEsol single point without a core hole, in VASP, from a semilocal warm-up (216 atoms): 38 s on 16 vCPUs (Intel Xeon)."]}